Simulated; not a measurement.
{"formula": "BaSrTi2O6", "space_group": "I4mm", "property": "Seebeck coefficient against doping and temperature", "of": {"carriers": "electrons"}, "method": {"name": "Boltzmann equation at a constant relaxation time, on HSE06's bands with spin–orbit coupling, as our own script fitted them to its levels and r²SCAN's", "program": "The DFT code and BoltzTraP2 26.3.1"}, "notes": ["BoltzTraP2 interpolated the bands from 135 k-points that symmetry leaves distinct, and misses further points near the edges by about 1 meV.", "Each mass is that of one parabolic band with as many electrons and the same conductivity or Seebeck coefficient.", "While one sign of carrier conducts, the coefficient depends on how the relaxation time changes with energy, and not on its length. The second set of values has scattering in proportion to the density of states, which in doped crystals missed measurements by more, nearly always falling short, and sometimes had the wrong sign.", "Doping only moves the Fermi level in the static crystal's bands, which is crude at 10²¹ per cm³. Phonon drag and polarons are left out, and whether the crystal can be so doped or so heated isn't calculated.", "The remaining notes are on the crystal's structure and ground state.", "The gap in r²SCAN is typically 20 to 30% too narrow, by our tests."], "caution": "Some of these results are doubtful; see the notes after them.", "values": {"net_doping_per_cm3": [1e+18, 1e+19, 1e+20, 1e+21], "seebeck_coefficient_microvolt_per_K": {"300 K": [-509, -314, -140, -35], "600 K": [-608, -411, -222, -84], "900 K": [-673, -475, -283, -131]}, "seebeck_coefficient_with_scattering_by_density_of_states_microvolt_per_K": {"300 K": [-452, -258, -92, -4], "600 K": [-545, -348, -163, -22], "900 K": [-600, -402, -210, -50]}, "seebeck_coefficient_by_axis_microvolt_per_K": {"a": {"300 K": [-510, -314, -140, -32], "600 K": [-608, -410, -221, -74], "900 K": [-666, -468, -275, -115]}, "c": {"300 K": [-491, -295, -114, -177], "600 K": [-635, -440, -272, -269], "900 K": [-837, -641, -458, -292]}}, "conductivity_over_relaxation_time_1e18_per_ohm_m_s": {"300 K": [0.043, 0.43, 4.2, 34], "600 K": [0.041, 0.41, 4.0, 33], "900 K": [0.037, 0.37, 3.6, 31]}, "conductivity_over_relaxation_time_by_axis_1e18_per_ohm_m_s": {"a": {"300 K": [0.063, 0.63, 6.2, 50], "600 K": [0.059, 0.59, 5.8, 47], "900 K": [0.054, 0.54, 5.2, 42]}, "c": {"300 K": [0.0036, 0.036, 0.31, 2.1], "600 K": [0.003, 0.03, 0.29, 5.2], "900 K": [0.0044, 0.045, 0.47, 8.6]}}, "fermi_level_above_the_conduction_band_bottom_eV": {"300 K": [-0.09, -0.02, 0.06, 0.27], "600 K": [-0.23, -0.11, 0.02, 0.25], "900 K": [-0.4, -0.23, -0.04, 0.23]}, "conductivity_mass_in_electron_masses": {"300 K": [0.65, 0.65, 0.67, 0.82], "600 K": [0.69, 0.7, 0.71, 0.86], "900 K": [0.76, 0.76, 0.77, 0.9]}, "seebeck_mass_in_electron_masses": {"300 K": [1.1, 1.1, 1.2, 1.2], "600 K": [1.2, 1.2, 1.2, 1.5], "900 K": [1.3, 1.3, 1.4, 1.7]}, "highest_power_factor_over_relaxation_time_1e10_W_per_m_K2_s": {"300 K": 8.4, "600 K": 24, "900 K": 54}, "doping_at_that_power_factor_per_cm3": {"300 K": 2e+20, "600 K": 4e+20, "900 K": 1e+21}, "seebeck_coefficient_at_that_power_factor_microvolt_per_K": {"300 K": -113, "600 K": -133, "900 K": -131}, "gap_of_these_bands_eV": 3.34}, "structure": {"cell": {"a": 5.574, "c": 8.021}, "sites": [["Ba", "2a", 0, 0, 0], ["Sr", "2a", 0, 0, 0.4944], ["Ti", "4b", 0, 0.5, 0.2428], ["O", "4b", 0, 0.5, 0.0125], ["O", "8c", 0.2489, 0.2489, 0.2593]], "relaxed_in": "r²SCAN", "starting_structure": "an ordered model of a disordered alloy, made by putting other elements into a structure from the Materials Project or the Crystallography Open Database and relaxing it with the learned potential PET-OMat"}, "ground_state": {"method": "r²SCAN", "program": "dft", "energy_above_hull_meV_per_atom": 10, "magnetic_order": "none"}, "notes_on_the_results": {"notes": ["The bands are r²SCAN's, corrected by a fit to HSE06's own levels at 42 k-points. Near the edges the fit misses a point that is left out of it by about 2 meV, on average.", "The bands have a gap of 3.34 eV, against a gap of 2.26 eV in r²SCAN with spin–orbit coupling.", "Within 0.3 eV of their bottom, the conduction bands have minima at Γ (one valley).", "The values without an axis are for grains of all orientations side by side. It can conduct under 5% as well along c as it does at best, so the coefficient there is of little use.", "The highest power factor is sought among the dopings of 10¹⁷ to 10²¹ per cm³ that give the coefficient the carriers' own sign, and leave the Fermi level within 0.5 eV of the gap. At 900 K it is still rising at one of those limits."], "on_the_method": {"known_error": "In our only tests with gaps over 1 eV in r²SCAN, on three oxides and TiCoSb, whose gaps reach 2.2 eV, it fell short of all 14 measured coefficients, typically by a third."}}, "run_times": {"this_property": ["r²SCAN+SOC single point with band energies, 3 runs (10 atoms, 75 k-points): from 12 s (bands at 40 k-points) to 17 s (bands at 70 k-points) on 16 vCPUs (AMD EPYC), summing to 41 s.", "r²SCAN+SOC single point with band energies (10 atoms, 75 k-points, bands at 12 k-points): 18 s on 4 vCPUs (AMD EPYC).", "Gaussian-process model of a hybrid's correction to the bands, 3 runs: 2 to 3 s each on 4 vCPUs (AMD EPYC), summing to 7 s.", "HSE06+SOC single point with band energies, 2 runs (10 atoms, 75 k-points, light settings): 1.8 min (bands at 12 k-points) and 1.9 min (bands at 18 k-points) on 16 vCPUs (AMD EPYC).", "BoltzTraP2, band interpolation and Boltzmann transport (10 atoms, 18 bands, 135 irreducible k-points): 11 s on 4 vCPUs (AMD EPYC).", "BoltzTraP2, band interpolation and search for valleys (10 atoms, 18 bands, 135 irreducible k-points): 6 s on 4 vCPUs (AMD EPYC).", "Together these used 72 vCPU-minutes."]}}